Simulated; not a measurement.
{"formula": "SrBe3O4", "space_group": "P-62c", "property": "self-trapping of a carrier as a small polaron", "of": {"carrier": "electron"}, "method": {"name": "r²SCAN supercell at one k-point, searched from several distortions in PBEsol, with the carrier's self-interaction avoided by taking its energy from an orbital of the distorted, neutral cell and its forces from a run with a twentieth of it, and corrected for the cell's size", "program": "VASP 6.6.1, with our DFT code for the permittivities, and pydefect 0.10.1 for the correction", "known_error": "In 34 cases in oxides and halides, of which only three were free holes, it agreed with measurement on whether a carrier traps itself."}, "notes": ["The supercell has 112 atoms, and its images lie 10.0 Å apart. In that cell, at one mean-value k-point, away from Γ, VASP relaxed one starting distortion with PBEsol, and then with r²SCAN the lowest that stayed localised. In r²SCAN, at that k-point, the undistorted cell's lowest empty orbital is 53% on O, 41% on Sr and 5% on Be, counting only what lies within spheres about the atoms, which would miss much of it if it is s-like. The electron's level is the energy of the lowest empty orbital of the distorted, neutral cell.", "The remaining notes are on the crystal's structure and ground state.", "The gap in r²SCAN is typically 20 to 30% too narrow, by our tests."], "caution": "Some of these results are doubtful; see the notes after them.", "values": {"trapping_energy_eV": null}, "structure": {"cell": {"a": 4.587, "c": 8.917}, "sites": [["Sr", "2c", "1/3", "2/3", 0.25], ["Be", "2a", 0, 0, 0], ["Be", "4f", "1/3", "2/3", 0.5711], ["O", "2d", "2/3", "1/3", 0.25], ["O", "6g", 0.3344, 0, 0]], "relaxed_in": "r²SCAN", "starting_structure": "a measured one from the Crystallography Open Database"}, "ground_state": {"method": "r²SCAN", "program": "our DFT code", "energy_above_hull_meV_per_atom": 0, "magnetic_order": "none"}, "notes_on_the_results": {"notes": ["The numbers below aren't settled, and the electron may not be trapped at all, since it is spread over many atoms, and bound only by the correction for the cell's size.", "The electron traps itself, and gains 0.42 eV over a free one at the conduction-band bottom. Its level lies 2.26 eV below that edge, and the distortion costs 1.84 eV of that. But little of this electron lies on any one atom. Beside defects, such electrons came out up to 1 eV deeper than in HSE06, so it may really be free. In this small cell the electron is on the verge of spreading out, so these numbers are for the lowest-energy structure in which it stayed localised. The true polaron may be a little wider, with a slightly different energy, and its level's depth is less certain than usual.", "11% of its orbital is on one Be, with 10% on another Be and 29% in all on three Sr nearby. The first Be's 3 bonds to O, of 1.53 Å, lengthen by 0.04 Å. The Be moves 0.25 Å out of the plane of those three. Of the atoms that hold it, two Be close from 4.46 to 3.95 Å.", "These energies already include pydefect's correction for the cell's small size, mostly for the ions' polarisation beyond it. It lowers the electron's energy by 0.44 eV and deepens its level by 0.84 eV, but those parts depend on the supercell, and only the totals belong to the crystal. The correction uses a high-frequency permittivity of 3.0, and a static permittivity of 8.0 to 8.8 by axis.", "The conduction-band bottom hardly lies on Be, so a better functional would move it and the trapped level differently, and the energy is less certain than usual.", "Hopping barrier: not settled, since at a hop's midpoint the carrier spreads too far for this cell to show whether it is still bound."]}, "run_times": {"this_property": ["Our DFT code, r²SCAN single point (16 atoms, 75 k-points): 10 s on 4 vCPUs (AMD EPYC).", "Our DFT code, r²SCAN DFPT Γ-point phonons, permittivity and Born charges with their ground state (16 atoms, 75 k-points, further k-points of its own for the field's response): 21 s on 16 vCPUs (AMD EPYC).", "pydefect, finite-size charge corrections, 3 runs: 4 to 7 s each on 4 vCPUs (AMD EPYC), summing to 16 s."]}}